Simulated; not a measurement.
{"series": "S atoms through sheets with one chalcogen vacancy in the upper face", "what_changes": "the sheet", "about": "These values are gathered from the members' own records, and the series may have further members that aren't given here. A pair of members is compared in the methods that have both. The methods disagree on it if two put it in opposite orders, each by more than any stated margin, and it's otherwise too close to tell if one is within that margin. Signs are counted likewise. A percentage is null where the mean size is within the margin. Agreement between methods doesn't show that they're right.", "quantities": [{"quantity": "the barrier for one neutral atom to pass through, from where it lands on the upper face (0 where it falls into the opening; a low one can hide a deep trap, as it leaves out the energy to get away), in eV", "methods_and_checks": ["Plane-wave PAW DFT in VASP 6.6.1, on a neutral, free-standing sheet. r²SCAN+rVV10 (in TaS₂ and NbS₂, rev-vdW-DF2) relaxed the minima and paths, which the learned potential PET-MAD-S 1.6 proposed, and the other functionals are single points at its structures. Energies are static, with no zero-point terms. This kind missed its only measured barrier: r²SCAN+rVV10 gives 4.2 eV for H through flat graphene, four times the 1.0 eV that one lab infers for it (Sun et al., arXiv:1912.09220), perhaps of another process. H's binding to graphene is within 3% of a value inferred from its lifetime on graphite, and Si's bond in graphene's vacancy within 4% of its imaged length. Six of seven observed sites or moments are right. The exception is H on h-BN, which is seen on B in a thin film, and here rests unbonded. Nothing is checked for the chalcogenides, or for a barrier at a defect. The search can miss a lower path or minimum. Two random cases that were searched again, harder and from another seed, gave the same within 1 meV, which is too few to say how often. The cell's size is still untested for atoms. The other functionals are at the main one's lattice constant, so part of their spread is strain. In graphene and h-BN, RPBE gains about 0.8 eV for each Å by which the sheet's bonds lengthen in all, which can be most of a low barrier, and rev-vdW-DF2 a third of that. "], "members": [{"member": "monolayer 1H-MoS₂", "note": "In r²SCAN+rVV10 the top lies 0.8 eV over the free atom, so a landed atom leaves the sheet more easily than it passes, unless leaving has as high a barrier, which wasn't calculated. The guest is one of the sheet's own elements, so it can fill an empty site, or change places with one of the sheet's atoms. Only its own passage was searched, and such an exchange may be far easier, so no rate is given. At the top of the path the guest has pulled one of the sheet's atoms from its place.", "r²SCAN+rVV10": 6.78, "HSE06+D3(BJ)": 6.72, "rev-vdW-DF2": 6.68, "RPBE+D3(0)": 6.51}, {"member": "monolayer 1H-WSe₂", "note": "In r²SCAN+rVV10 the top lies 0.8 eV over the free atom, so a landed atom leaves the sheet more easily than it passes, unless leaving has as high a barrier, which wasn't calculated.", "r²SCAN+rVV10": 7.2, "HSE06+D3(BJ)": 7.55, "rev-vdW-DF2": 6.75, "RPBE+D3(0)": 6.7}, {"member": "monolayer 1H-WS₂", "note": "In r²SCAN+rVV10 the top lies 1.2 eV over the free atom, so a landed atom leaves the sheet more easily than it passes, unless leaving has as high a barrier, which wasn't calculated. The guest is one of the sheet's own elements, so it can fill an empty site, or change places with one of the sheet's atoms. Only its own passage was searched, and such an exchange may be far easier, so no rate is given. At the top of the path the guest has pulled one of the sheet's atoms from its place.", "r²SCAN+rVV10": 7.36, "HSE06+D3(BJ)": 7.7, "rev-vdW-DF2": 7.15, "RPBE+D3(0)": 7.1}], "agreement": {"margin": 0.1, "all methods": {"on_each_member's_sign": {"agree": 3, "disagree": 0}, "on_each_pair's_order": {"agree": 2, "disagree": 0, "too_close_to_tell": 1}}, "HSE06+D3(BJ) against r²SCAN+rVV10": {"on_each_member's_sign": {"agree": 3, "disagree": 0}, "on_each_pair's_order": {"agree": 3, "disagree": 0}, "mean_difference": 0.21, "mean_absolute_difference_as_percent_of_the_mean_size": 3.5, "mean_absolute_difference_in_changes_between_members_as_percent_of_their_mean_size": 70.7}, "rev-vdW-DF2 against r²SCAN+rVV10": {"on_each_member's_sign": {"agree": 3, "disagree": 0}, "on_each_pair's_order": {"agree": 2, "disagree": 0, "too_close_to_tell": 1}, "mean_difference": -0.253, "mean_absolute_difference_as_percent_of_the_mean_size": 3.6, "mean_absolute_difference_in_changes_between_members_as_percent_of_their_mean_size": 60.3}, "RPBE+D3(0) against r²SCAN+rVV10": {"on_each_member's_sign": {"agree": 3, "disagree": 0}, "on_each_pair's_order": {"agree": 3, "disagree": 0}, "mean_difference": -0.343, "mean_absolute_difference_as_percent_of_the_mean_size": 4.8, "mean_absolute_difference_in_changes_between_members_as_percent_of_their_mean_size": 41.4}}}, {"quantity": "the atom's binding energy in the deepest minimum that was found at the opening with the sheet's atoms in their places, from the free atom (positive where it binds), in eV", "methods_and_checks": ["Plane-wave PAW DFT in VASP 6.6.1, on a neutral, free-standing sheet. r²SCAN+rVV10 (in TaS₂ and NbS₂, rev-vdW-DF2) relaxed the minima and paths, which the learned potential PET-MAD-S 1.6 proposed, and the other functionals are single points at its structures. Energies are static, with no zero-point terms. This kind missed its only measured barrier: r²SCAN+rVV10 gives 4.2 eV for H through flat graphene, four times the 1.0 eV that one lab infers for it (Sun et al., arXiv:1912.09220), perhaps of another process. H's binding to graphene is within 3% of a value inferred from its lifetime on graphite, and Si's bond in graphene's vacancy within 4% of its imaged length. Six of seven observed sites or moments are right. The exception is H on h-BN, which is seen on B in a thin film, and here rests unbonded. Nothing is checked for the chalcogenides, or for a barrier at a defect. The search can miss a lower path or minimum. Two random cases that were searched again, harder and from another seed, gave the same within 1 meV, which is too few to say how often. The cell's size is still untested for atoms. The other functionals are at the main one's lattice constant, so part of their spread is strain. In graphene and h-BN, RPBE gains about 0.8 eV for each Å by which the sheet's bonds lengthen in all, which can be most of a low barrier, and rev-vdW-DF2 a third of that. "], "members": [{"member": "monolayer 1H-MoS₂", "note": "At the top of the path the guest has pulled one of the sheet's atoms from its place.", "r²SCAN+rVV10": 6.02, "HSE06+D3(BJ)": 6.46, "rev-vdW-DF2": 6.07, "RPBE+D3(0)": 5.67}, {"member": "monolayer 1H-WSe₂", "r²SCAN+rVV10": 6.4, "HSE06+D3(BJ)": 6.86, "rev-vdW-DF2": 6.42, "RPBE+D3(0)": 6.0}, {"member": "monolayer 1H-WS₂", "note": "At the top of the path the guest has pulled one of the sheet's atoms from its place.", "r²SCAN+rVV10": 6.14, "HSE06+D3(BJ)": 6.59, "rev-vdW-DF2": 6.18, "RPBE+D3(0)": 5.77}], "agreement": {"margin": 0.1, "all methods": {"on_each_member's_sign": {"agree": 3, "disagree": 0}, "on_each_pair's_order": {"agree": 2, "disagree": 0, "too_close_to_tell": 1}}, "HSE06+D3(BJ) against r²SCAN+rVV10": {"on_each_member's_sign": {"agree": 3, "disagree": 0}, "on_each_pair's_order": {"agree": 3, "disagree": 0}, "mean_difference": 0.45, "mean_absolute_difference_as_percent_of_the_mean_size": 7.3, "mean_absolute_difference_in_changes_between_members_as_percent_of_their_mean_size": 5.3}, "rev-vdW-DF2 against r²SCAN+rVV10": {"on_each_member's_sign": {"agree": 3, "disagree": 0}, "on_each_pair's_order": {"agree": 3, "disagree": 0}, "mean_difference": 0.0367, "mean_absolute_difference_as_percent_of_the_mean_size": 0.6, "mean_absolute_difference_in_changes_between_members_as_percent_of_their_mean_size": 7.9}, "RPBE+D3(0) against r²SCAN+rVV10": {"on_each_member's_sign": {"agree": 3, "disagree": 0}, "on_each_pair's_order": {"agree": 2, "disagree": 0, "too_close_to_tell": 1}, "mean_difference": -0.373, "mean_absolute_difference_as_percent_of_the_mean_size": 6.0, "mean_absolute_difference_in_changes_between_members_as_percent_of_their_mean_size": 13.2}}}]}